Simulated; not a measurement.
{"material": "amorphous SiO₂/largely crystalline HfO₂ with an oxide layer of Al, at 3.6×10¹⁴ cations/cm²", "family": "thinner and thicker dipole layers between amorphous silica and largely crystalline hafnia", "design": {"dopant": "Al", "codopant": null, "share": 50, "cations": 4}, "added_cations_1e14_per_cm2": {"Al": 3.63}, "method": "Learned potentials made this structure. NEP89 quenched the two films, and PET-MAD relaxed them, and then, with every mass set to 25 u, melted the middle of the stack at 5000 K, held it at 3200 K for 4.5 ps, cooled it to 1400 K in 9 ps and then to 100 K, and relaxed it. r²SCAN at 500 eV (PAW, Γ point, dipole correction) then relaxed it for up to 12 steps, towards 0.12 eV/Å. Atoms tagged 0 stayed where the potentials put them, and those tagged 2 moved as one body. The undoped stacks' and crystalline oxides' values were calculated beforehand in the DFT code, with the same PAW files. A threshold shift is the vacuum step of a blank, which is the same stack with a layer of HfO₂, less this stack's. The blank's layer has as many cations as this one. What HSE06 adds to the blank is taken from a blank with eight. No cell was tested for whether bonds still join the silica to the hafnia.", "check_against_measurements": "At this dose the method failed its check. With La, Al and Y, mean shifts from the blank were 0.165 V off, where predicting no shift gives 0.166, though the three came out in the measured order. From the stack with no layer, which wasn't the check's zero, they were 0.05 V off. The measured values were interpolated or scaled from other doses, and the other elements and quantities are unchecked at this one. Measured with Al alone, in other stacks: +40 mV for each 10¹⁴/cm² (Suarez-Segovia et al., IEEE Electron Device Letters), and +0.12 V for 0.56 nm of its oxide (Zheng et al., IEEE Transactions on Electron Devices, 2022).", "limits": "There is no silicon channel, gate metal or fixed charge, and the layer was put at the interface by hand. The potentials have no explicit long-range electrostatics. PET-MAD's energies favour large dipoles more than r²SCAN's do, so it probably exaggerates differences between layers. The slab's free faces can set its gap. The melt's height is fixed by an assumed volume for each oxide, which the added thickness mostly repeats.", "note": "This is one small glass. Its step scatters from glass to glass by 0.6 to 1.2 V, depending on the layer, so only the mean of many is a prediction. A state's shares are as the DFT code divides it among the atoms, and another division would give other shares.", "zero_of_the_shifts": "The blank only adds HfO₂ to HfO₂, which should shift nothing, yet its vacuum step lies 0.21 ± 0.05 V from that of the stack with no layer, for an unknown cause. So the zero of these shifts is unsure by about that much, and those from the blank were mostly more negative than the measured ones.", "threshold_shift_of_all_cells_V": {"mean": 0.254, "standard_error": 0.081, "cells": 128, "mean_from_the_stack_with_no_layer": 0.468}, "r2SCAN": {"vacuum_step_hafnia_less_silica_eV": -1.65, "slab_gap_eV": 3.962, "highest_filled_state_shares": {"O": 0.95, "Si": 0.0, "Hf": 0.04, "Al": 0.01}, "lowest_empty_state_shares": {"O": 0.48, "Si": 0.0, "Hf": 0.52, "Al": 0.0}, "threshold_shift_V": -0.169, "largest_force_left_eV_per_angstrom": 0.095, "dopants": {"Al": {"effective_coordination_number": 4.32, "oxygen_bond_angstrom": 1.817, "share_of_its_oxygens_on_Si": 0.38, "share_of_its_oxygens_on_Hf": 0.81}}, "Si_O_Si_bridges": 43, "oxygens_on_one_Si": 10, "O_O_bonds": 0}, "structure_from_the_learned_potentials": {"cell_angstrom": [10.5, 10.5, 27.0], "elements": "O O O Si O O Si Si O O O O O O Si O O Si Si O O O Si O O Si Si Si Si O O O Si Si O O O O O O O O O Si O Si O O O O O O Si Si Si O Si O Si O Si O O Si O Si Si O O O O O O O Hf Hf O O O Hf O O O Hf O Hf Hf O O O O Hf O Hf O O Hf O Hf O Hf O O Hf O Hf O O O O O O Hf O O O O Hf Hf Hf O O O O O Hf O Hf O O O Hf Hf Hf O O Hf O Hf O O O O O O Al O O O Al O Al Al O", "tags": "0101010001001100011110011111000000101000011100110011001110000000111100112121111221111222211111112111122221221222211122112221111212112112212211211111111111", "positions_angstrom": [[1.491, 1.993, 8.745], [2.071, 4.102, 10.268], [9.067, 2.102, 5.239], [6.41, 9.494, 10.58], [9.126, 8.83, 7.397], [3.924, 6.886, 12.669], [10.117, 4.784, 8.121], [3.852, 3.66, 6.408], [1.049, 8.034, 7.464], [5.643, 8.512, 9.58], [8.272, 7.332, 5.396], [5.706, 0.946, 7.966], [6.806, 2.071, 9.792], [0.246, 10.176, 8.905], [5.2, 6.271, 7.023], [8.322, 10.027, 5.202], [3.523, 3.583, 7.968], [0.796, 0.875, 9.839], [6.032, 3.64, 13.304], [2.539, 5.598, 14.776], [9.548, 4.917, 14.284], [2.605, 4.09, 5.496], [10.39, 8.672, 8.399], [1.75, 0.378, 11.042], [0.659, 6.089, 11.676], [9.989, 2.151, 12.18], [8.246, 8.684, 12.857], [0.666, 4.632, 10.891], [1.323, 4.971, 5.87], [8.034, 4.657, 5.593], [4.728, 7.453, 6.017], [4.507, 6.543, 8.47], [7.152, 0.854, 8.717], [3.943, 8.838, 6.313], [3.268, 8.028, 10.382], [4.949, 4.838, 6.318], [10.078, 4.752, 9.706], [9.481, 3.463, 7.417], [6.614, 1.457, 5.52], [8.233, 0.871, 7.498], [0.058, 4.29, 5.131], [6.984, 8.651, 11.81], [5.698, 2.552, 12.137], [4.213, 8.004, 9.088], [1.112, 4.947, 7.498], [1.286, 8.006, 5.851], [9.99, 1.542, 10.669], [4.0, 2.286, 10.11], [4.82, 10.1, 5.886], [6.773, 6.34, 7.284], [0.087, 3.669, 12.042], [0.001, 7.738, 9.741], [9.26, 3.594, 5.8], [5.319, 1.043, 6.376], [2.771, 2.971, 9.267], [5.443, 0.228, 11.008], [5.451, 1.847, 10.721], [9.29, 6.03, 7.482], [9.034, 8.709, 5.772], [0.013, 8.662, 5.123], [8.076, 6.075, 6.4], [2.578, 8.879, 5.462], [1.52, 6.485, 5.374], [8.101, 0.973, 5.875], [8.204, 7.406, 13.792], [3.246, 8.133, 11.994], [0.312, 7.666, 11.326], [1.59, 8.355, 12.148], [3.565, 8.89, 7.892], [4.25, 2.17, 5.98], [7.584, 10.098, 9.631], [8.681, 2.204, 13.19], [6.703, 5.287, 21.171], [6.418, 3.665, 17.748], [3.991, 5.524, 21.271], [4.57, 8.844, 17.487], [2.039, 2.753, 17.718], [6.054, 0.103, 17.758], [8.442, 6.048, 16.739], [4.108, 1.622, 21.31], [8.015, 0.173, 21.313], [1.372, 9.404, 14.87], [4.008, 2.639, 16.25], [9.545, 0.848, 17.343], [3.695, 9.463, 12.846], [6.773, 7.215, 20.484], [1.209, 3.48, 19.701], [5.07, 7.237, 21.704], [10.289, 3.405, 21.29], [8.198, 1.342, 15.84], [4.617, 8.297, 15.297], [10.256, 5.242, 17.218], [9.416, 9.376, 16.854], [2.319, 1.242, 16.328], [8.208, 1.153, 18.903], [3.967, 0.017, 16.448], [9.366, 8.995, 21.106], [4.44, 5.581, 16.556], [2.825, 4.381, 16.617], [10.424, 7.216, 18.175], [6.417, 5.561, 16.956], [7.832, 7.973, 21.877], [8.118, 6.097, 19.34], [8.981, 5.024, 20.864], [5.498, 1.871, 19.877], [1.748, 10.431, 13.099], [2.522, 2.031, 20.228], [4.702, 5.311, 19.456], [1.198, 10.425, 17.648], [2.137, 4.937, 20.708], [2.786, 10.414, 21.47], [8.29, 8.928, 19.395], [6.193, 3.793, 19.722], [3.012, 0.864, 14.337], [3.334, 9.63, 19.153], [1.762, 5.258, 18.108], [10.064, 6.684, 21.35], [3.981, 8.851, 20.94], [9.614, 2.936, 15.109], [4.453, 6.254, 14.479], [4.438, 3.572, 21.785], [5.299, 10.432, 21.43], [7.826, 3.211, 20.769], [6.585, 2.728, 14.603], [2.77, 7.96, 17.3], [8.492, 7.819, 17.711], [6.405, 7.53, 17.512], [9.193, 1.716, 20.647], [0.885, 4.11, 15.696], [0.014, 0.267, 21.258], [9.261, 3.459, 16.972], [5.731, 1.574, 16.349], [6.635, 0.031, 19.804], [1.041, 8.486, 16.561], [0.51, 1.466, 13.224], [2.684, 7.265, 21.166], [1.495, 0.135, 19.737], [6.5, 5.815, 15.03], [1.101, 6.742, 19.959], [5.606, 8.686, 19.537], [0.104, 1.706, 19.131], [10.206, 4.857, 19.281], [0.643, 8.711, 20.073], [5.86, 0.366, 14.707], [0.328, 1.518, 15.858], [0.771, 5.526, 14.563], [8.258, 10.11, 13.548], [0.368, 6.737, 15.749], [9.635, 8.495, 12.01], [7.498, 1.055, 14.139], [4.699, 4.406, 13.739], [7.945, 5.721, 13.938], [4.316, 9.939, 14.573], [7.195, 4.644, 12.807]]}, "structure_after_r2SCAN": {"cell_angstrom": [10.5, 10.5, 27.0], "elements": "O O O Si O O Si Si O O O O O O Si O O Si Si O O O Si O O Si Si Si Si O O O Si Si O O O O O O O O O Si O Si O O O O O O Si Si Si O Si O Si O Si O O Si O Si Si O O O O O O O Hf Hf O O O Hf O O O Hf O Hf Hf O O O O Hf O Hf O O Hf O Hf O Hf O O Hf O Hf O O O O O O Hf O O O O Hf Hf Hf O O O O O Hf O Hf O O O Hf Hf Hf O O Hf O Hf O O O O O O Al O O O Al O Al Al O", "tags": "0101010001001100011110011111000000101000011100110011001110000000111100112121111221111222211111112111122221221222211122112221111212112112212211211111111111", "positions_angstrom": [[1.491, 1.993, 8.745], [2.059, 4.091, 10.266], [9.067, 2.102, 5.239], [6.429, 9.428, 10.48], [9.126, 8.83, 7.397], [3.825, 6.884, 12.528], [10.117, 4.784, 8.121], [3.852, 3.66, 6.408], [1.049, 8.034, 7.464], [5.725, 8.526, 9.371], [8.272, 7.332, 5.396], [5.706, 0.946, 7.966], [6.781, 2.049, 9.804], [0.263, 10.167, 8.869], [5.2, 6.271, 7.023], [8.322, 10.027, 5.202], [3.523, 3.583, 7.968], [0.744, 0.898, 9.78], [5.88, 3.606, 13.202], [2.351, 5.539, 14.582], [9.35, 4.788, 14.12], [2.605, 4.09, 5.496], [10.39, 8.672, 8.399], [1.654, 0.447, 11.019], [0.573, 6.03, 11.71], [9.8, 2.104, 12.028], [8.096, 8.596, 12.782], [0.64, 4.582, 10.886], [1.323, 4.971, 5.87], [8.034, 4.657, 5.593], [4.728, 7.453, 6.017], [4.507, 6.543, 8.47], [7.152, 0.854, 8.717], [3.943, 8.838, 6.313], [3.317, 8.144, 10.318], [4.949, 4.838, 6.318], [10.062, 4.739, 9.702], [9.481, 3.463, 7.417], [6.614, 1.457, 5.52], [8.233, 0.871, 7.498], [0.058, 4.29, 5.131], [6.924, 8.459, 11.646], [5.643, 2.366, 12.156], [4.255, 8.018, 9.044], [1.112, 4.947, 7.498], [1.286, 8.006, 5.851], [9.877, 1.546, 10.508], [3.977, 2.241, 10.092], [4.82, 10.1, 5.886], [6.773, 6.34, 7.284], [0.048, 3.574, 11.987], [-0.078, 7.714, 9.727], [9.26, 3.594, 5.8], [5.319, 1.043, 6.376], [2.768, 2.961, 9.261], [5.422, 0.128, 10.923], [5.414, 1.757, 10.693], [9.29, 6.03, 7.482], [9.034, 8.709, 5.772], [0.013, 8.662, 5.123], [8.076, 6.075, 6.4], [2.578, 8.879, 5.462], [1.52, 6.485, 5.374], [8.101, 0.973, 5.875], [8.024, 7.35, 13.762], [3.174, 8.166, 11.907], [0.216, 7.609, 11.309], [1.517, 8.341, 11.997], [3.565, 8.89, 7.892], [4.25, 2.17, 5.98], [7.633, 10.115, 9.637], [8.44, 2.179, 12.95], [6.46, 5.012, 20.933], [6.174, 3.37, 17.499], [3.748, 5.249, 21.033], [4.374, 8.667, 17.249], [1.79, 2.701, 17.56], [5.835, -0.107, 17.533], [8.226, 5.858, 16.49], [3.865, 1.347, 21.072], [7.772, -0.102, 21.075], [1.149, 9.273, 14.656], [3.798, 2.54, 16.146], [9.335, 0.683, 17.104], [3.552, 9.485, 12.776], [6.53, 6.94, 20.247], [0.966, 3.205, 19.464], [4.826, 6.962, 21.466], [10.046, 3.13, 21.052], [8.051, 1.218, 15.587], [4.494, 8.237, 15.116], [10.04, 5.082, 16.976], [9.192, 9.226, 16.603], [2.132, 1.148, 16.204], [7.975, 0.898, 18.67], [3.741, -0.11, 16.284], [9.122, 8.72, 20.868], [4.262, 5.453, 16.368], [2.611, 4.321, 16.431], [10.146, 7.038, 17.932], [6.234, 5.349, 16.762], [7.588, 7.698, 21.64], [7.875, 5.822, 19.102], [8.738, 4.749, 20.627], [5.255, 1.596, 19.64], [1.553, 10.405, 13.015], [2.279, 1.756, 19.991], [4.458, 5.036, 19.218], [0.993, 10.237, 17.429], [1.894, 4.662, 20.47], [2.543, 10.139, 21.232], [8.047, 8.653, 19.158], [5.95, 3.518, 19.485], [2.778, 0.849, 14.233], [3.099, 9.38, 18.924], [1.55, 5.258, 17.844], [9.821, 6.409, 21.113], [3.738, 8.576, 20.702], [9.469, 2.771, 14.872], [4.268, 6.167, 14.315], [4.195, 3.297, 21.547], [5.056, 10.157, 21.193], [7.583, 2.936, 20.531], [6.44, 2.76, 14.542], [2.563, 7.807, 16.987], [8.265, 7.665, 17.418], [6.198, 7.308, 17.294], [8.949, 1.441, 20.409], [0.735, 3.961, 15.439], [-0.23, -0.008, 21.02], [9.09, 3.291, 16.744], [5.552, 1.547, 16.248], [6.392, -0.244, 19.567], [0.82, 8.327, 16.325], [0.196, 1.364, 13.156], [2.441, 6.99, 20.928], [1.252, -0.14, 19.499], [6.292, 5.703, 14.854], [0.858, 6.467, 19.721], [5.363, 8.411, 19.299], [-0.128, 1.456, 18.901], [10.012, 4.634, 19.042], [0.4, 8.436, 19.836], [5.637, 0.397, 14.551], [0.17, 1.384, 15.714], [0.59, 5.398, 14.325], [7.986, 10.071, 13.344], [0.14, 6.599, 15.503], [9.555, 8.409, 12.044], [7.243, 1.038, 13.924], [4.492, 4.333, 13.52], [7.776, 5.646, 13.818], [4.143, 9.912, 14.467], [7.006, 4.62, 12.643]]}, "run_times": ["melt and quench of 2 cells with the learned potential PET-MAD, 64 runs (154 atoms): 1,910 to 7,190 s each on 4 vCPUs (AMD EPYC, Intel Xeon).", "r²SCAN relaxation, 128 runs (154 atoms): 103 to 840 s each on 16 vCPUs (AMD EPYC, Intel Xeon).", "HSE06 single point, 4 runs (154 atoms): 361 to 595 s each on 16 vCPUs (AMD EPYC)."]}